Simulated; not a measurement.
{"formula": "InGa2Te3", "space_group": "C2/m", "property": "point defect", "of": {"defect": "Te vacancy", "site": ["Te", "4i", 0.4665, 0, 0.6842]}, "method": {"name": "HSE06 supercell at one k-point, with the atoms held where r²SCAN+rVV10 left them after a search in PBEsol, and corrected for its size", "program": "VASP 6.6.1, with our DFT code for the band gap and the permittivities, and pydefect 0.10.1 for the correction", "known_error": "Seven anion vacancies' levels were 0.5 eV from measured ones on average."}, "notes": ["Charges from +2 to −2 were calculated, in a supercell of 48 atoms whose images lie 10.9 Å apart. There, at one mean-value k-point, away from Γ, VASP relaxed 17 defect structures with PBEsol, and then, with r²SCAN+rVV10, the best at each charge that the defect held. A relaxation stops, often at its first step in the second functional, once it is predicted to gain under 4 meV more in the first or 8 meV in the second, and that gain is counted. One that runs out of steps may have up to 50 meV left. The size correction (after Kumagai and Oba) uses a static permittivity of 8.2 to 12.7 by axis. Of three sites it is on the one that is lowest at a charge of 0, by 0.27 and 0.40 eV in PBEsol. Its other charges were started only there, and on another site its levels may differ.", "Only the nearest neighbours are listed, so longer bonds may be left out.", "The remaining notes are on the crystal's structure and ground state.", "The gap in r²SCAN+rVV10 is typically 20 to 30% too narrow, by our tests."], "caution": "Some of these results are doubtful; see the notes after them.", "structure": {"cell": {"a": 17.896, "b": 4.152, "c": 10.808, "beta": 105.94}, "sites": [["In", "4i", 0.1398, 0, 0.4216], ["Ga", "4i", 0.243, 0, 0.2928], ["Ga", "4i", 0.4387, 0, 0.9159], ["Te", "4i", 0.1509, 0, 0.0534], ["Te", "4i", 0.1604, 0, 0.6903], ["Te", "4i", 0.4665, 0, 0.6842]], "relaxed_in": "r²SCAN+rVV10", "starting_structure": "a calculated one, made by putting other elements into a structure from the Materials Project or the Crystallography Open Database and relaxing it with the learned potential PET-OMat"}, "values": {"host_band_gap_eV": 1.61, "stable_charges": [2, 0, -1, -2], "further_charges_may_be_stable": true, "transition_levels": [{"charges": "+2/0", "above_valence_band_eV": 0.14, "below_conduction_band_eV": 1.48}, {"charges": "0/-1", "above_valence_band_eV": 1.23, "below_conduction_band_eV": 0.39}, {"charges": "-1/-2", "above_valence_band_eV": 1.31, "below_conduction_band_eV": 0.3}]}, "ground_state": {"method": "r²SCAN+rVV10", "program": "our DFT code", "energy_above_hull_meV_per_atom": 18, "magnetic_order": "none"}, "notes_on_the_results": {"notes": ["VASP then ran HSE06 on five of the defect's structures and on the perfect cell, with the atoms held. Those are the states that were stable in r²SCAN or might become so, and the hybrid hasn't tested any other charge. The valence-band top is the perfect cell's highest level, moved by r²SCAN's step from its k-point to the true top, and the gap of 1.6 eV is HSE06's by our DFT code. These values leave out spin–orbit coupling, which narrows the ground state's gap by 0.06 eV.", "As the Fermi level rises through the gap, the defect's charge goes from +2 to 0, then −1, then −2. (+2/0) lies 0.14 eV above the valence-band top and 1.48 eV below the conduction-band bottom. It takes more than one electron at once, but there the charge +1 lies 0.09 eV higher, so near that a negative U isn't shown. (0/−1) lies 1.23 eV above the valence-band top and 0.39 eV below the conduction-band bottom. (−1/−2) lies 1.31 eV above the valence-band top and 0.30 eV below the conduction-band bottom.", "Counting from the valence-band top, the study from r²SCAN+rVV10's energies, in the same gap, has (0/−1) at 1.06 eV; (−1/−2) at 1.23 eV.", "At a charge of 0, its nearest Ga (at first 2.68 Å away) moves about 0.3 Å outwards, and its 2 nearest In (at first 2.84 Å away) move about 0.45 Å inwards. At a charge of −1, with one unpaired electron and 48% of the atoms' spin on two Ga and one In, its nearest Ga (at first 2.68 Å away) moves about 0.25 Å inwards, and its 2 nearest In (at first 2.84 Å away) move by 0.3 to 0.7 Å inwards. At a charge of −2, one In atom nearby moves 1.0 Å towards the site, and then has 2 Ga at 2.66 to 2.85 Å, 1 In at 2.87 Å and 2 Te at 3.01 to 3.18 Å. At a charge of +2, its nearest Ga (at first 2.68 Å away) moves about 0.65 Å outwards, and its 2 nearest In (at first 2.84 Å away) move about 0.5 Å outwards.", "That near the valence-band top, and at so high a charge, (+2/0) may not lie in the gap at all, given the error of the correction for the cell's size.", "The charge −1 is stable by only 0.04 eV, which is within this method's error, so it may not be stable at all."]}, "run_times": {"this_property": ["Our DFT code, r²SCAN single point, 2 runs (12 atoms): 10 s (24 k-points) and 35 s (120 k-points) on 4 vCPUs (Intel Xeon).", "Our DFT code, r²SCAN single point with band energies, 4 runs (12 atoms, 24 k-points): from 15 s (bands at 12 k-points) to 30 s (bands at 41 k-points) on 4 vCPUs (Intel Xeon), summing to 86 s.", "Our DFT code, HSE06 single point with band energies (12 atoms, 60 k-points, bands at 6 k-points): 4.6 min on 32 vCPUs (Intel Xeon).", "Our DFT code, r²SCAN single point with band energies (12 atoms, 60 k-points, bands at 4 k-points): 15 s on 4 vCPUs (Intel Xeon 6975P-C).", "Our DFT code, r²SCAN DFPT Γ-point phonons, permittivity and Born charges with their ground state (12 atoms, 60 k-points, further k-points of its own for the field's response): 2.4 min on 16 vCPUs (AMD EPYC).", "pydefect, finite-size charge corrections, 20 runs: 1 to 2 s each on 4 vCPUs, summing to 39 s.", "Its runs, timed or not, include those on the perfect crystal, and the semilocal search for the defect's structures."]}}